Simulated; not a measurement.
{"fragment": "SiCl2I2", "formula": "SiCl2I2", "face": "C54-TiSi₂(111)", "about": "Part of a network of reactions for the thermal atomic layer deposition of TiSi2 on itself. The slab was cut from the crystal at rev-vdW-DF2's lattice (a = 4.805, b = 8.267, c = 8.541 Å), and is 6.9 Å thick, with its lowest 42% of atoms held and Si outermost. In rev-vdW-DF2 it had the lowest surface energy of 26 endings of 9 low-index faces that aren't polar, each in its smallest cell, at chemical potentials midway between those of the film's equilibria with its two neighbouring solids. In rev-vdW-DF2's tests of this slab with Cl, CO and an adatom, a finer k-mesh than the energies' moved an energy of adsorption by up to 0.01 eV (1.1%), a wider cell (where the site was the same) by 0.006 eV (0.5%), and more held layers by 0.04 eV (3.5%), where the percentages are of those energies' mean size. The film is taken to be this form of the crystal, though it may grow in another, or be amorphous.", "method": "Plane-wave PAW DFT. rev-vdW-DF2 made the structures and vibrations, from starts that learned potentials proposed, and r²SCAN+rVV10, optB88-vdW and RPBE are single points on those structures. optB88-vdW is close kin to rev-vdW-DF2, so their agreement shows little, and RPBE has no dispersion, so it binds large fragments too weakly. A star marks what is adsorbed. Each fragment is alone in its cell on a clean face, where a film that grows is crowded and rough. Energies are electronic, with no zero-point energy unless they say so. The slab is Ti24Si48, with its lowest 30 atoms held, in a cell of 1.36 nm² by 25 Å, with a dipole correction. Its k-mesh is 2×2 shifted for structures and 3×3 for energies, which are extrapolated from a Gaussian smearing of 0.2 eV. Each energy had a search for lower electronic states. rev-vdW-DF2's also tested for a magnet, and the other methods have spin only where it found one. Free molecules and solids were relaxed in rev-vdW-DF2 too, in cells and meshes of their own, and each method has one cutoff for them and the slab. Atoms count as bonded within 1.22 times the sum of their covalent radii plus 0.1 Å, and hollows of different stacking aren't told apart. Wavenumbers are with the slab held still, so by the reduced mass the stretch of a bond to one of its atoms is too low, by up to about half where that atom is much the lighter.", "search": "The learned potential PET-MAD relaxed 112 starts, which were made by bringing the free molecule down onto the face, so a form that lies behind a barrier isn't among them. It then tried 96 changes to the lowest. Another learned potential relaxed 144 more starts. DFT relaxed 5 of the proposed structures.", "known_errors": ["Against 9 binding energies of H, O and small molecules on Ru, Rh and Ir, derived from measurements, the mean absolute error was 0.33 eV (29% of the mean size) in rev-vdW-DF2, 0.49 (43%) in r²SCAN+rVV10, 0.33 (29%) in optB88-vdW and 0.29 (25%) in RPBE. In rev-vdW-DF2, all of them were too strong. RPBE's error is mostly that of NH₃ and two alkanes, which it binds too weakly or not at all. In rev-vdW-DF2, 7 differences between them of over 0.2 eV (0.61 on average) were 25% off, and 100% had the right sign. So rev-vdW-DF2 missed our pass mark (0.2 eV and 25%, with differences under 50% off and 85% right in sign). Trends between faces are barely tested. No measured case had a halogen, a precursor or a large ligand, or was on Mo or a compound.", "A random 75 early fragments were searched again, about three times as hard and from another seed. In rev-vdW-DF2 that found a state over 0.1 eV lower (3% of a mean formation energy) in 6 of them, by at most 0.8 eV. The larger ones among them had had about 50 to 65 starts on PET-MAD, where later ones have 112."], "adsorption_energy_eV": {"reaction": "SiCl2I2(g) → SiCl2I2*", "rev-vdW-DF2": -0.61, "r²SCAN+rVV10": -0.58, "optB88-vdW": -0.69, "RPBE": 0.4, "range": "1.09 eV, 191% of their mean size (0.11 eV without RPBE)", "signs": "differ, but only by RPBE's"}, "formation_energy_eV": {"reaction": "2 HCl(g) + SiH4(g) + 2 HI(g) → SiCl2I2* + 4 H2(g)", "rev-vdW-DF2": -3.47, "r²SCAN+rVV10": -3.57, "optB88-vdW": -3.64, "RPBE": -2.1, "range": "1.54 eV, 48% of their mean size (0.17 eV without RPBE)", "signs": "agree"}, "desorption": {"about": "Whole, by detailed balance with an ideal gas, assuming that every collision sticks with no barrier, on 15 sites a nm². It may react sooner. The adsorbate's atoms vibrate harmonically on a rigid slab, with imaginary modes and those under 50 cm⁻¹ raised to that, which understates the entropy of what is loosely bound.", "°C": [200, 300, 400], "rev-vdW-DF2_zero_point_change_on_adsorbing_eV": 0.01, "free_energy_of_adsorption_at_10_Pa_eV": {"rev-vdW-DF2": [0.72, 0.99, 1.24], "r²SCAN+rVV10": [0.75, 1.01, 1.27], "optB88-vdW": [0.64, 0.91, 1.17]}, "log10_rate_constant_per_s": {"rev-vdW-DF2": [11.3, 12.3, 12.9], "r²SCAN+rVV10": [11.6, 12.5, 13.1], "optB88-vdW": [10.5, 11.6, 12.3], "range": [1.1, 0.9, 0.8]}, "unbound_at_this_structure_or_too_weakly_bound_for_a_rate_in": ["RPBE"]}, "in_rev-vdW-DF2": {"bonded": "I to 1 Ti", "bonds_to_the_slab_Å": {"I4–Ti(s)": [3.12]}, "own_bonds_Å": {"Cl1–Si2": 2.05, "Si2–Cl3": 2.05, "Si2–I4": 2.52, "Si2–I5": 2.44}, "bader_charge_e": -0.05, "bader_charges_e": {"Cl1": -0.73, "Si2": 2.13, "Cl3": -0.71, "I4": -0.33, "I5": -0.41}, "work_function_eV": {"clean": 4.68, "with_it": 4.45}, "d_band_centre_of_the_bonded_atoms_when_clean_eV": 1.13, "largest_move_of_a_slab_atom_Å": 0.12, "wavenumbers_cm-1": "10 18 22 33 40 48 77 97 122 136 142 234 376 505 561", "poses_and_their_eV_above_it_on_the_structures_mesh": [["I to 1 Ti", 0.0], ["no bond to the slab", 0.05], ["I to 1 Ti", 0.06]], "structure_Å": "Cl1 0.00 0.00 2.90; Si2 1.86 0.62 3.51; Cl3 2.14 0.10 5.47; I4 3.60 -0.57 2.13; I5 2.04 3.04 3.23; Ti(s) 2.91 -0.16 -0.89"}, "run_times": ["a search for a fragment's poses with the learned potential PET-MAD (77 atoms): 484 s on 16 vCPUs (AMD EPYC).", "relaxations with a learned potential, and not DFT (77 atoms): 11 s on one shared H100.", "rev-vdW-DF2 relaxation of a slab, 6 runs (72 to 77 atoms): 25 to 201 s each on 16 vCPUs (AMD EPYC).", "rev-vdW-DF2 single point on a slab, with a search for lower electronic states, 4 runs (72 to 77 atoms): 14 to 272 s each on 16 vCPUs (AMD EPYC).", "r²SCAN+rVV10 single point on a slab, with a search for lower electronic states, 2 runs (72 to 77 atoms): 85 to 152 s each on 16 vCPUs (AMD EPYC).", "optB88-vdW single point on a slab, with a search for lower electronic states, 2 runs (72 to 77 atoms): 27 to 42 s each on 16 vCPUs (AMD EPYC).", "RPBE single point on a slab, with a search for lower electronic states, 2 runs (72 to 77 atoms): 19 to 54 s each on 16 vCPUs (AMD EPYC).", "rev-vdW-DF2 force constants of an adsorbate by finite differences in the DFT code (77 atoms): 481 s on 16 vCPUs (AMD EPYC)."]}